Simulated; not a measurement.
{"formula": "CsCdPdF6", "space_group": "Imma", "property": "Bader charges", "method": {"name": "r²SCAN, with Bader's analysis of the density", "program": "our DFT code", "known_error": "In our tests on over 100 crystals, our DFT code's and VASP's mean charges of an element differed by 0.01 e in the median, and by about 0.3 e at most, in perchlorates, where our DFT code's match a calculation with all the electrons."}, "notes": ["Sites are numbered by element in the order of the structure's list, and are given only where an element's atoms differ by 0.05 e or more.", "A Bader charge is not an oxidation state: in a salt it's usually smaller, and in an alloy it also counts how the atoms share the space.", "Our own script averages the atoms' charges, and gives any maximum of the density on a bond between two like atoms of a non-metal or metalloid to those atoms.", "The remaining notes are on the crystal's structure and ground state.", "r²SCAN can choose the wrong magnetic order, or give one to a crystal that really has none."], "caution": "The crystal's structure or ground state is in some doubt; see the notes after the results.", "values": {"mean_charges_e": {"Cs": 0.95, "Cd": 1.52, "Pd": 1.6, "F": -0.68}, "charges_of_unlike_sites_e": {"F1": -0.76, "F2": -0.67, "F3": -0.66}, "mean_basin_volumes_Å3": {"Cs": 40.0, "Cd": 14.8, "Pd": 12.0, "F": 15.6}}, "structure": {"cell": {"a": 7.574, "b": 8.271, "c": 10.358}, "sites": [["Cs", "4e", 0, 0.25, 0.6452], ["Cd", "4c", 0.25, 0.25, 0.25], ["Pd", "4a", 0, 0, 0], ["F", "4e", 0, 0.25, 0.3494], ["F", "4e", 0, 0.25, 0.9642], ["F", "16j", 0.1839, 0.0263, 0.1313]], "relaxed_in": "r²SCAN", "starting_structure": "a calculated one from the Alexandria database"}, "ground_state": {"method": "r²SCAN", "program": "our DFT code", "energy_above_hull_meV_per_atom": 43, "magnetic_order": "antiferromagnetic"}, "notes_on_the_results": {"notes": ["The remaining notes are on the crystal's structure and ground state.", "Without a U, the gap in r²SCAN of a compound with moments on an open d shell can be several times too narrow."]}, "run_times": {"this_property": ["Our DFT code, r²SCAN single point with Bader charges (36 atoms, 72 k-points, spin-polarised): 70 s on 16 vCPUs (Intel Xeon)."]}}